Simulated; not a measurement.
{"formula": "Y4NiSb", "space_group": "P2_1/m", "property": "plasma frequency and Fermi velocity", "method": {"name": "r²SCAN", "program": "The DFT code and BoltzTraP2 26.3.1", "known_error": "In our tests on 28 metals, its plasma frequencies missed the measured ones by 13% in the median and were mostly too high, most of all in the magnets Fe and FeSn, at 1.7 and 2.6 times the measured."}, "notes": ["BoltzTraP2 interpolated the bands from 1336 irreducible k-points. The sums over the Fermi surface are at 300 K, without spin–orbit coupling. The plasma frequency is Drude's, unscreened. All electrons are taken to have one mean free path λ, which isn't calculated. Correlations that make electrons heavier are left out.", "These are the figures of the magnetic order that is given, and can change much with that order."], "caution": "The crystal's structure or ground state is in some doubt; see the notes after the results.", "values": {"plasma_frequency_eV": 1.83, "rms_fermi_velocity_1e5_m_per_s": 2.48, "resistivity_times_mean_free_path_1e-16_ohm_m2": 38.9, "lowest_plasma_frequency_eV": 1.67, "highest_plasma_frequency_eV": 2.06, "resistivity_times_mean_free_path_along_best_axis_1e-16_ohm_m2": 32.9, "resistivity_times_mean_free_path_along_worst_axis_1e-16_ohm_m2": 45.0, "spin_polarisation_of_current_percent": 20}, "structure": {"cell": {"a": 6.121, "b": 6.605, "c": 8.49, "beta": 109.36}, "sites": [["Y", "2e", 0.053, 0.25, 0.4097], ["Y", "2e", 0.1019, 0.25, 0.8806], ["Y", "4f", 0.4895, -0.0009, 0.2945], ["Ni", "2e", 0.7568, 0.25, 0.5688], ["Sb", "2e", 0.7061, 0.25, 0.0463]], "relaxed_in": "r²SCAN", "starting_structure": "a calculated one from the Alexandria database"}, "ground_state": {"method": "r²SCAN", "program": "dft", "energy_above_hull_meV_per_atom": 69, "magnetic_order": "ferromagnetic", "kind_of_order_is_decided_in_this_method": false}, "notes_on_the_results": {"notes": ["The plasma frequency is 2.06 eV at 7° from [10−1], 1.75 along b and 1.67 at 22° from the normal to the bc plane, with a root mean square of 1.83.", "The resistivity times λ is 32.9 × 10⁻¹⁶ Ω m² at 3° from [10−1], 40.8 along b and 45.0 at 23° from [101], with a harmonic mean of 38.9.", "The mean plasma frequency is 1.42 eV for the majority spin and 1.16 eV for the minority spin, which add in squares. In these sums the two spins have 0.33 and 0.23 states per eV and atom, with root-mean-square velocities of 2.51 and 2.44 × 10⁵ m/s. With one relaxation time, the current's spin polarisation is 20%, in favour of the majority spin.", "The remaining notes are on the crystal's structure and ground state.", "DFT often gives a metal weak moments that the real one lacks, so this one's may not be real."]}, "run_times": {"this_property": ["r²SCAN single point with band energies, 8 runs (12 atoms, 270 k-points, spin-polarised): from 52 s (bands at 180 k-points) to 2.2 min (bands at 490 k-points) on 16 vCPUs, summing to 11 min.", "BoltzTraP2, band interpolation and Boltzmann transport, 4 runs (12 atoms): from 4 s (15 bands, 78 irreducible k-points) to 12 s (16 bands, 1,336 irreducible k-points) on 4 vCPUs (AMD EPYC), summing to 25 s.", "Together these used 2.9 vCPU-hours."]}}